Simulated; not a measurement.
{"formula": "Ta6Cr3Fe3C2", "space_group": "Imm2", "property": "electric field gradients and quadrupole couplings", "method": {"name": "r²SCAN", "program": "dft", "known_error": "In our tests on 74 crystals, none a known magnet or with a U, 83 quadrupole couplings lay typically 10% from the measured ones, but small ones can be far off, and in four salts with nearly degenerate d orbitals Fe's Mössbauer splittings were mostly 1.6 to 3 times too large."}, "notes": ["The gradients are for atoms at rest. Vzz is the tensor's principal value of largest size. A coupling is the size of eQVzz/h, for the isotope's tabulated quadrupole moment Q (Stone, IAEA, INDC(NDS)-0833, 2021). A site's number counts its element's sites in the structure's order.", "Spin–orbit coupling is left out, which can move the gradients at and beside Ta. In our tests it moved some heavy elements' by next to nothing, and Bi's in Bi₂Se₃ by over half.", "The gradients are those of the magnetic state, whose order, uneven filling of the orbitals or slight distortion can give a site a gradient or an asymmetry that the structure's symmetry forbids. Where it makes a site's atoms differ, the largest is given. An NQR line leaves out the hyperfine field of that order, which would split it.", "The remaining notes are on the crystal's structure and ground state.", "r²SCAN puts the magnetic metals Cr, Fe and Co too low in energy beside many of their compounds, so one that has been made can seem unstable, most of all where that element is among its competing phases.", "r²SCAN can give a metal moments that are too large, or that the real one lacks, and can choose the wrong order."], "caution": "Some of these results are doubtful; see the notes after them.", "structure": {"cell": {"a": 8.064, "b": 8.095, "c": 11.437}, "sites": [["Ta", "2a", 0, 0, 0], ["Ta", "2a", 0, 0, 0.3875], ["Ta", "2b", 0, 0.5, 0.1362], ["Ta", "2b", 0, 0.5, 0.7517], ["Ta", "8e", 0.1934, 0.1935, 0.1946], ["Ta", "8e", 0.1914, 0.3077, 0.9438], ["Cr", "4c", 0.2464, 0, 0.8204], ["Cr", "4d", 0, 0.1558, 0.7701], ["Cr", "4d", 0, 0.2527, 0.5689], ["Fe", "4c", 0.159, 0, 0.6132], ["Fe", "4c", 0.3411, 0, 0.0233], ["Fe", "4d", 0, 0.3429, 0.3652], ["C", "4c", 0.2499, 0, 0.3192], ["C", "4d", 0, 0.2505, 0.0692]], "relaxed_in": "r²SCAN", "starting_structure": "a calculated one from the Materials Project"}, "values": {"sites": {"Ta1": {"Vzz_1e21_V_per_m2": -20.7, "asymmetry": 0.38, "isotope": "181Ta", "quadrupole_coupling_size_MHz": 1583, "highest_NQR_line_MHz": 334}, "Ta2": {"Vzz_1e21_V_per_m2": -23.3, "asymmetry": 0.31, "isotope": "181Ta", "quadrupole_coupling_size_MHz": 1784, "highest_NQR_line_MHz": 379}, "Ta3": {"Vzz_1e21_V_per_m2": -19.6, "asymmetry": 0.14, "isotope": "181Ta", "quadrupole_coupling_size_MHz": 1505, "highest_NQR_line_MHz": 322}, "Ta4": {"Vzz_1e21_V_per_m2": -20.2, "asymmetry": 0.59, "isotope": "181Ta", "quadrupole_coupling_size_MHz": 1552, "highest_NQR_line_MHz": 321}, "Ta5": {"Vzz_1e21_V_per_m2": -22.3, "asymmetry": 0.29, "isotope": "181Ta", "quadrupole_coupling_size_MHz": 1709, "highest_NQR_line_MHz": 363}, "Ta6": {"Vzz_1e21_V_per_m2": -20.1, "asymmetry": 0.48, "isotope": "181Ta", "quadrupole_coupling_size_MHz": 1542, "highest_NQR_line_MHz": 322}, "Cr1": {"Vzz_1e21_V_per_m2": 0.71, "asymmetry": 0.96, "Vzz_axis": "along b", "isotope": "53Cr", "quadrupole_coupling_size_MHz": 2.57, "highest_NQR_line_MHz": 1.47}, "Cr2": {"Vzz_1e21_V_per_m2": -1.23, "asymmetry": 0.93, "Vzz_axis": "at 66° to its shortest bond (to Cr)", "isotope": "53Cr", "quadrupole_coupling_size_MHz": 4.47, "highest_NQR_line_MHz": 2.53}, "Cr3": {"Vzz_1e21_V_per_m2": -0.75, "asymmetry": 0.19, "Vzz_axis": "along its bonds to Cr and Fe", "isotope": "53Cr", "quadrupole_coupling_size_MHz": 2.72, "highest_NQR_line_MHz": 1.37}, "Fe1": {"Vzz_1e21_V_per_m2": -2.34, "asymmetry": 0.26}, "Fe2": {"Vzz_1e21_V_per_m2": -2.9, "asymmetry": 0.01}, "Fe3": {"Vzz_1e21_V_per_m2": -3.37, "asymmetry": 0.1}, "C1": {"Vzz_1e21_V_per_m2": -0.15, "asymmetry": 0.11}, "C2": {"Vzz_1e21_V_per_m2": -0.17, "asymmetry": 0.35}}}, "ground_state": {"method": "r²SCAN", "program": "dft", "energy_above_hull_meV_per_atom": 81, "magnetic_order": "ferromagnetic"}, "notes_on_the_results": {"notes": ["By Löwdin's projections, Cr1's d orbitals hold 5.27 electrons, and dxy + dx²−y² − (dxz + dyz)/2 − dz² is +0.05, with z along the axis of Vzz; Cr2's d orbitals hold 5.22 electrons, and dxy + dx²−y² − (dxz + dyz)/2 − dz² is −0.03, with z along the axis of Vzz; Cr3's d orbitals hold 5.29 electrons, and dxy + dx²−y² − (dxz + dyz)/2 − dz² is −0.04, with z along the axis of Vzz. These counts move charge from anions to cations, so they compare only between sites with like neighbours, and to about 0.03 electron. A positive imbalance makes Vzz more positive, but uneven p orbitals, which aren't counted, often outweigh it.", "At Ta1, Ta2, Ta3, Ta4, Ta5, Ta6, Fe1, Fe2, Fe3, C1 and C2, a coarser mesh of k-points may change the gradient by up to a quarter, or by 0.04 × 10²¹ V/m² where it is small.", "Where the asymmetry is near 1, Vzz's sign and axis say little."]}, "run_times": {"this_property": ["r²SCAN single point with electric field gradients, 2 runs (28 atoms, spin-polarised): 5.2 min (5×5×5 k-mesh) and 9.0 min (300 k-points) on 16 vCPUs (Intel Xeon).", "r²SCAN single point (28 atoms, 6×6×6 k-mesh, spin-polarised): 4.3 min on 16 vCPUs (AMD EPYC).", "Together these used 4.9 vCPU-hours."]}}